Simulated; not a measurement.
{"formula": "Ta5Nb2Co6", "space_group": "R-3m", "property": "Bader charges", "method": {"name": "r²SCAN, with Bader's analysis of the density", "program": "our DFT code", "known_error": "In our tests on over 100 crystals, our DFT code's and VASP's mean charges of an element differed by 0.01 e in the median, and by about 0.3 e at most, in perchlorates, where our DFT code's match a calculation with all the electrons."}, "notes": ["Sites are numbered by element in the order of the structure's list, and are given only where an element's atoms differ by 0.05 e or more.", "A Bader charge is not an oxidation state: in a salt it's usually smaller, and in an alloy it also counts how the atoms share the space.", "Our own script averages the atoms' charges, and gives any maximum of the density on a bond between two like atoms of a non-metal or metalloid to those atoms.", "Electrons between the atoms, as in an electride, count as an atom's unless the density has a maximum there.", "The values leave out spin–orbit coupling.", "The remaining notes are on the crystal's structure and ground state.", "r²SCAN puts the magnetic metals Cr, Fe and Co too low in energy beside many of their compounds, so one that has been made can seem unstable, most of all where that element is among its competing phases."], "caution": "The crystal's structure or ground state is in some doubt; see the notes after the results.", "values": {"mean_charges_e": {"Ta": 0.66, "Nb": 0.67, "Co": -0.78}, "charges_of_unlike_sites_e": {"Ta1": 0.49, "Ta2": 0.67, "Ta3": 0.74}, "mean_basin_volumes_Å3": {"Ta": 15.2, "Nb": 14.6, "Co": 13.1}}, "structure": {"cell": {"a": 4.965, "c": 25.887}, "sites": [["Ta", "3a", 0, 0, 0], ["Ta", "6c", 0, 0, 0.1656], ["Ta", "6c", 0, 0, 0.3464], ["Nb", "6c", 0, 0, 0.451], ["Co", "18h", 0.1618, 0.8382, 0.7446]], "relaxed_in": "r²SCAN", "starting_structure": "a calculated one from the Open Quantum Materials Database"}, "ground_state": {"method": "r²SCAN", "program": "our DFT code", "energy_above_hull_meV_per_atom": 47, "magnetic_order": "antiferromagnetic", "kind_of_order_is_decided_in_this_method": false}, "notes_on_the_results": {"notes": ["The remaining notes are on the crystal's structure and ground state.", "The magnetic order is undecided, since the lowest states are too close to rank with confidence. DFT often gives a metal weak moments that the real one lacks, so this one's may not be real.", "In its magnetic order, a distortion strains the crystal by up to 0.2%, which is averaged out in the structure that is given."]}, "run_times": {"this_property": ["Our DFT code, r²SCAN single point with Bader charges (26 atoms, 250 k-points, spin-polarised): 7.0 min on 16 vCPUs (AMD EPYC)."]}}